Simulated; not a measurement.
{"formula": "TlHCO2", "space_group": "Pnna", "property": "point defect", "of": {"defect": "interstitial Li"}, "method": {"name": "r²SCAN supercell at one k-point, searched from several starting structures in PBEsol, corrected for its size, and set against HSE06's band edges", "program": "VASP 6.6.1, with our DFT code for the band edges and the permittivity, and pydefect 0.10.1 for the correction"}, "notes": ["Charges from +1 to −1 were calculated, in a supercell of 80 atoms whose images lie 11.6 Å apart. There, at one mean-value k-point, away from Γ, VASP relaxed eight defect structures with PBEsol, and then, with r²SCAN, the best at each charge that the defect held. A relaxation stops, often at its first step in the second functional, once it is predicted to gain under 4 meV more in the first or 8 meV in the second, and that gain is counted. One that runs out of steps may have up to 50 meV left. The size correction (after Kumagai and Oba) uses a static permittivity of 7 to 23 by axis.", "The band edges are HSE06's, by our DFT code, 4.4 eV apart. Aligned by the mean electrostatic potential, HSE06's valence-band top lies 0.42 eV below r²SCAN's, and its conduction-band bottom 0.26 eV above r²SCAN's, whose gap is 3.72 eV with the supercell's settings. These values leave out spin–orbit coupling, which narrows the ground state's gap by 0.26 eV. Unless it is said below, a deep level stays put while those edges move, so its depth changes by that edge's shift.", "Only its likeliest places were calculated, so a lower one may have been missed. Only the nearest neighbours are listed, so longer bonds may be left out.", "The remaining notes are on the crystal's structure and ground state.", "The gap in r²SCAN is typically 20 to 30% too narrow, by our tests.", "With spin–orbit coupling a gap in r²SCAN is usually too narrow, so it needn't be nearer the real one than the gap without."], "caution": "Some of these results are doubtful; see the notes after them.", "structure": {"cell": {"a": 6.759, "b": 7.926, "c": 5.814}, "sites": [["Tl", "4c", 0.25, 0, 0.2364], ["H", "4d", 0.6659, 0.25, 0.25], ["C", "4d", 0.8296, 0.25, 0.25], ["O", "8e", 0.0842, 0.6702, 0.592]], "relaxed_in": "r²SCAN", "starting_structure": "a calculated one from the Materials Project"}, "values": {"stable_charges": null, "transition_levels": null, "formation_energy_with_fermi_level_at_valence_band_top_eV": null, "formation_energy_with_fermi_level_in_mid_gap_eV": null}, "ground_state": {"method": "r²SCAN", "program": "our DFT code", "energy_above_hull_meV_per_atom": 106, "magnetic_order": "none"}, "notes_on_the_results": {"notes": ["The defect's levels aren't settled, since at a charge of 0 and −1 the whole cell rearranged. Started from the same rearrangement, the perfect supercell gains nothing that matters in PBEsol, so the rearrangement is the defect's own, and reaches too far for this cell.", "The study goes on without counting those runs of the defect, so none of the numbers below is settled. As the Fermi level rises through the gap, the defect's charge goes from +1 to 0. (+1/0) lies 3.37 eV above the valence-band top and 1.04 eV below the conduction-band bottom: its electron traps itself on and around one C (one with 2 O neighbours). That comes from the closed shell's own orbital, counted from the band edge, which avoids the self-interaction that spreads such a carrier. This level moves with that edge, so HSE06's shift is no part of its depth. A missing state could only deepen the donor level.", "At a charge of +1, it has 4 O at 1.92 to 1.97 Å, and one H atom has moved 1.2 Å away from it. At a charge of 0 the defect has the trapped electron. 41% of its orbital is on one C, with 42% in all on two O nearby. The C's 2 bonds to O, of 1.26 Å, lengthen by 0.09 Å. The C moves 0.26 Å relative to those neighbours.", "Formation energy, not settled: 1.16 eV with the Fermi level in mid-gap (−1.04 eV at the valence-band top and 2.33 eV at the conduction-band bottom), with a chemical potential, counted from the element at 0 K, of −2.77 eV for Li, in equilibrium with elemental C, solid H₂O from the Materials Project, solid Tl₂CO₃ from the Materials Project, solid Li₂CO₃ from the Materials Project and solid TlHCO₃ (structure by analogy). By these energies the crystal can't form from H₂ and O₂ at 1000 K and 1 bar (−0.71 eV for H and −1.10 eV for O), so, of the growths that its competing phases allow, the one that needs the least of those gases is taken, whether or not it is the best. Where the energy is below zero, the defect would form until it had moved the Fermi level. These energies put the crystal 106 meV per atom above its competing phases of other formulas, so it is taken as level with them, which narrows the chemical potentials' range or fixes them.", "At a charge of 0 the defect can capture a hole from the valence-band top, which frees 3.37 eV. Its luminescence isn't settled, since its levels aren't, so these numbers are only for information. The atoms then move, by 8.6 amu^½ Å in mass-weighted distance, and give 1.75 eV to phonons, so the emission peaks at 1.62 eV. Of that relaxation, 0.35 eV is the correction for the cell's size, mostly for the ions' polarisation beyond it. The motion and its forces are only those within the cell. By the forces that set off that motion, the phonons' mean energy is 110 meV, and so the Huang–Rhys factor is 16. That makes the band 1.04 eV wide at half its height in the cold, and 1.05 eV at 300 K. The two states' parabolas cross 0.38 eV up, which is the classical barrier to capture without light. Any error in HSE06's gap passes into these energies.", "At a charge of 0 and −1 at least one starting structure didn't settle, or rearranged the whole cell, and is left out.", "These further numbers aren't settled. States at a charge of 0 and −1 aren't counted, since the whole cell rearranged. If they are counted, then by r²SCAN's own states, at +1, 0 and −1, without the trapped one, (+1/0) lies 0.81 eV below the conduction-band bottom, and (0/−1) lies 0.13 eV below the conduction-band bottom.", "The remaining notes are on the crystal's structure and ground state.", "The crystal's relaxation began in space group Pna2_1 with 20 atoms in the primitive cell, and ended within 0.03 Å of the higher symmetry of space group Pnna."], "on_the_method": {"known_error": "This sort of defect wasn't checked systematically, but donors' levels deeper than 0.1 eV were 0.4 eV from measured ones on average, and anion vacancies' 0.6 eV; formation energies were 0.5 eV off for Schottky and Frenkel pairs, nearly all in halides, and a like calculation of neutral oxygen vacancies was 0.8 eV off."}}, "run_times": {"this_property": ["Our DFT code, r²SCAN single point, 2 runs (20 atoms): 9 s (36 k-points) and 17 s (120 k-points) on 4 vCPUs (AMD EPYC).", "Our DFT code, HSE06 single point (20 atoms, 24 k-points): 33 s on 16 vCPUs (AMD EPYC).", "Our DFT code, r²SCAN single point with band energies (20 atoms, 64 k-points, bands at 4 k-points): 13 s on 4 vCPUs (AMD EPYC).", "Our DFT code, r²SCAN DFPT Γ-point phonons, permittivity and Born charges with their ground state (20 atoms, 36 k-points, further k-points of its own for the field's response): 43 s on 16 vCPUs (AMD EPYC).", "pydefect, finite-size charge corrections, 15 runs: 2 to 4 s each on 4 vCPUs (AMD EPYC), summing to 43 s.", "Its runs, timed or not, include those on the perfect crystal, and any on an element, but not those behind its hull of competing phases."]}}